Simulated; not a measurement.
{"series": "Responses to fields and strains: HfO2 with 2 Sr on cation sites and 2 anion vacancies, in a cell of 32 formula units, as a (001) film", "what_changes": "the strain", "about": "These values are gathered from the members' own records, and the series may have further members that aren't given here. A pair of members is compared in the methods that have both. The methods disagree on it if two put it in opposite orders, each by more than any stated margin, and it's otherwise too close to tell if one is within that margin. Signs are counted likewise. A percentage is null where the mean size is within the margin. Agreement between methods doesn't show that they're right.", "quantities": [{"quantity": "the polar phase's static permittivity normal to the film", "methods_and_checks": ["DFT, for one domain at 0 K, from structures that the learned potential PET-MAD proposed. Each functional has its own relaxations. Against measurements, the static permittivity of stress-free cells in r²SCAN+rVV10 had errors of −31 to +145% (8 values) in HfO2 and its alloys and −11 to +27% (6 values) in ZrO2 and its alloys."], "members": [{"member": "-2%", "r²SCAN+rVV10": 22.0, "r²SCAN": 22.3, "PBEsol": 22.8, "LDA": 21.9}, {"member": "0%", "r²SCAN+rVV10": 22.5, "r²SCAN": 23.2, "PBEsol": 23.5, "LDA": 22.1}, {"member": "2%", "r²SCAN+rVV10": 24.7, "r²SCAN": 26.3, "PBEsol": 26.0, "LDA": 23.7}], "agreement": {"margin": 0.2, "all methods": {"on_each_member's_sign": {"agree": 3, "disagree": 0}, "on_each_pair's_order": {"agree": 2, "disagree": 0, "too_close_to_tell": 1}}, "r²SCAN against r²SCAN+rVV10": {"on_each_member's_sign": {"agree": 3, "disagree": 0}, "on_each_pair's_order": {"agree": 3, "disagree": 0}, "mean_difference": 0.867, "mean_absolute_difference_as_percent_of_the_mean_size": 3.8, "mean_absolute_difference_in_changes_between_members_as_percent_of_their_mean_size": 48.1}, "PBEsol against r²SCAN+rVV10": {"on_each_member's_sign": {"agree": 3, "disagree": 0}, "on_each_pair's_order": {"agree": 3, "disagree": 0}, "mean_difference": 1.03, "mean_absolute_difference_as_percent_of_the_mean_size": 4.5, "mean_absolute_difference_in_changes_between_members_as_percent_of_their_mean_size": 18.5}, "LDA against r²SCAN+rVV10": {"on_each_member's_sign": {"agree": 3, "disagree": 0}, "on_each_pair's_order": {"agree": 2, "disagree": 0, "too_close_to_tell": 1}, "mean_difference": -0.5, "mean_absolute_difference_as_percent_of_the_mean_size": 2.2, "mean_absolute_difference_in_changes_between_members_as_percent_of_their_mean_size": 33.3}}}, {"quantity": "the polar phase's e33, in C/m²", "methods_and_checks": ["DFT, for one domain at 0 K, from structures that the learned potential PET-MAD proposed. Each functional has its own relaxations. Signs are for an axis along the polarisation, as counted from the fluorite structure. This quantity wasn't checked against measurements in HfO2 or ZrO2."], "members": [{"member": "-2%", "r²SCAN+rVV10": -0.97, "r²SCAN": -0.76, "PBEsol": -0.87, "LDA": -1.12}, {"member": "0%", "r²SCAN+rVV10": -1.39, "r²SCAN": -1.26, "PBEsol": -1.3, "LDA": -1.47}, {"member": "2%", "r²SCAN+rVV10": -1.99, "r²SCAN": -2.07, "PBEsol": -1.93, "LDA": -1.93}], "agreement": {"margin": 0.015, "all methods": {"on_each_member's_sign": {"agree": 3, "disagree": 0}, "on_each_pair's_order": {"agree": 3, "disagree": 0}}, "r²SCAN against r²SCAN+rVV10": {"on_each_member's_sign": {"agree": 3, "disagree": 0}, "on_each_pair's_order": {"agree": 3, "disagree": 0}, "mean_difference": 0.0867, "mean_absolute_difference_as_percent_of_the_mean_size": 9.7, "mean_absolute_difference_in_changes_between_members_as_percent_of_their_mean_size": 28.4}, "PBEsol against r²SCAN+rVV10": {"on_each_member's_sign": {"agree": 3, "disagree": 0}, "on_each_pair's_order": {"agree": 3, "disagree": 0}, "mean_difference": 0.0833, "mean_absolute_difference_as_percent_of_the_mean_size": 5.7, "mean_absolute_difference_in_changes_between_members_as_percent_of_their_mean_size": 3.9}, "LDA against r²SCAN+rVV10": {"on_each_member's_sign": {"agree": 3, "disagree": 0}, "on_each_pair's_order": {"agree": 3, "disagree": 0}, "mean_difference": -0.0567, "mean_absolute_difference_as_percent_of_the_mean_size": 6.7, "mean_absolute_difference_in_changes_between_members_as_percent_of_their_mean_size": 20.6}}}, {"quantity": "the polar phase's d33 with its plane clamped, in pm/V", "methods_and_checks": ["DFT, for one domain at 0 K, from structures that the learned potential PET-MAD proposed. Each functional has its own relaxations. Signs are for an axis along the polarisation, as counted from the fluorite structure. This quantity wasn't checked against measurements in HfO2 or ZrO2."], "members": [{"member": "-2%", "r²SCAN+rVV10": -2.53, "r²SCAN": -1.96, "PBEsol": -2.35, "LDA": -2.89}, {"member": "0%", "r²SCAN+rVV10": -3.85, "r²SCAN": -3.47, "PBEsol": -3.75, "LDA": -4.06}, {"member": "2%", "r²SCAN+rVV10": -6.04, "r²SCAN": -6.44, "PBEsol": -6.11, "LDA": -5.85}], "agreement": {"margin": 0.05, "all methods": {"on_each_member's_sign": {"agree": 3, "disagree": 0}, "on_each_pair's_order": {"agree": 3, "disagree": 0}}, "r²SCAN against r²SCAN+rVV10": {"on_each_member's_sign": {"agree": 3, "disagree": 0}, "on_each_pair's_order": {"agree": 3, "disagree": 0}, "mean_difference": 0.183, "mean_absolute_difference_as_percent_of_the_mean_size": 10.9, "mean_absolute_difference_in_changes_between_members_as_percent_of_their_mean_size": 27.6}, "PBEsol against r²SCAN+rVV10": {"on_each_member's_sign": {"agree": 3, "disagree": 0}, "on_each_pair's_order": {"agree": 3, "disagree": 0}, "mean_difference": 0.07, "mean_absolute_difference_as_percent_of_the_mean_size": 2.8, "mean_absolute_difference_in_changes_between_members_as_percent_of_their_mean_size": 7.1}, "LDA against r²SCAN+rVV10": {"on_each_member's_sign": {"agree": 3, "disagree": 0}, "on_each_pair's_order": {"agree": 3, "disagree": 0}, "mean_difference": -0.127, "mean_absolute_difference_as_percent_of_the_mean_size": 6.1, "mean_absolute_difference_in_changes_between_members_as_percent_of_their_mean_size": 15.7}}}, {"quantity": "the monoclinic phase's static permittivity normal to the film, with its long axis (when stress-free) along the film's normal and its twofold axis in the film's plane", "methods_and_checks": ["DFT, for one domain at 0 K, from structures that the learned potential PET-MAD proposed. Each functional has its own relaxations. Against measurements, the static permittivity of stress-free cells in r²SCAN+rVV10 had errors of −31 to +145% (8 values) in HfO2 and its alloys and −11 to +27% (6 values) in ZrO2 and its alloys."], "members": [{"member": "-2%", "r²SCAN+rVV10": 15.3, "r²SCAN": 15.5, "PBEsol": 15.8, "LDA": 15.1}, {"member": "0%", "r²SCAN+rVV10": 15.5, "r²SCAN": 16.0, "PBEsol": 16.4, "LDA": 15.2}], "agreement": {"margin": 0.2, "all methods": {"on_each_member's_sign": {"agree": 2, "disagree": 0}, "on_each_pair's_order": {"agree": 0, "disagree": 0, "too_close_to_tell": 1}}, "r²SCAN against r²SCAN+rVV10": {"on_each_member's_sign": {"agree": 2, "disagree": 0}, "on_each_pair's_order": {"agree": 0, "disagree": 0, "too_close_to_tell": 1}, "mean_difference": 0.35, "mean_absolute_difference_as_percent_of_the_mean_size": 2.3, "mean_absolute_difference_in_changes_between_members_as_percent_of_their_mean_size": null}, "PBEsol against r²SCAN+rVV10": {"on_each_member's_sign": {"agree": 2, "disagree": 0}, "on_each_pair's_order": {"agree": 0, "disagree": 0, "too_close_to_tell": 1}, "mean_difference": 0.7, "mean_absolute_difference_as_percent_of_the_mean_size": 4.5, "mean_absolute_difference_in_changes_between_members_as_percent_of_their_mean_size": null}, "LDA against r²SCAN+rVV10": {"on_each_member's_sign": {"agree": 2, "disagree": 0}, "on_each_pair's_order": {"agree": 0, "disagree": 0, "too_close_to_tell": 1}, "mean_difference": -0.25, "mean_absolute_difference_as_percent_of_the_mean_size": 1.6, "mean_absolute_difference_in_changes_between_members_as_percent_of_their_mean_size": null}}}]}